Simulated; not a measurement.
{"formula": "Li3MnRuO6", "space_group": "C2", "property": "magnetic ordering temperature, exchange couplings and magnons", "method": {"name": "r²SCAN+U (U = 1.7 eV on Mn) fit to collinear orders' energies, with a classical Monte Carlo", "program": "The DFT code and UppASD 6.0.2", "known_error": "On oxides and fluorides with a U it was mostly too low, and came within a quarter of the measured ordering temperature for 7 of 9 in our first test but only 1 of 11 in a second, where it gave 0.1 to 2 times the measured one, and it was far too high for a ferromagnetic iodide."}, "notes": ["These values belong to the calculated collinear order, which may well not be the real one, and another order would have others.", "The couplings are from the energies of collinear orders, with the relaxed crystal held. 25 runs were made, in cells of up to 22 atoms. The k-meshes have 48 to 100 points.", "The model leaves out anisotropy, which can hold a collinear order against a small gain.", "The Curie–Weiss temperature is much rougher than an ordering temperature, and can have the wrong sign where couplings compete.", "A coupling's neighbours are the number of such pairs that an atom of its first site has, on average.", "With the same couplings, quantum spins S would have mean-field and Curie–Weiss temperatures (S + 1)/S times as large as these classical ones.", "With a U the couplings and magnons may still be too strong. Classical spins order too low, which can hide that in the temperature.", "The remaining notes are on the crystal's structure and ground state.", "r²SCAN+U can choose the wrong magnetic order, or give one to a crystal that really has none."], "caution": "Some of these results are doubtful; see the notes after them.", "values": {"curie_temperature_K": null, "mean_field_temperature_K": null, "curie_weiss_temperature_K": -83, "model_keeps_the_order": false, "magnon_bandwidth_meV": null, "mean_spins_with_what_they_induce_μB": {"Mn": 3.0, "Ru": 3.0}, "chief_couplings": [{"pair": "Mn–Ru", "distance_Å": 2.88, "neighbours": 1, "spins": "opposed", "J_meV": -10.2}, {"pair": "Mn–Ru", "distance_Å": 2.91, "neighbours": 2, "spins": "opposed", "J_meV": -3.6}, {"pair": "Mn–Ru", "distance_Å": 5.13, "neighbours": 2, "spins": "opposed", "J_meV": -0.02}, {"pair": "Mn–Ru", "distance_Å": 5.72, "neighbours": 2, "spins": "opposed", "J_meV": -0.9}, {"pair": "Mn–Ru", "distance_Å": 5.79, "neighbours": 2, "spins": "opposed", "J_meV": -0.48}, {"pair": "Mn–Mn", "distance_Å": 4.95, "neighbours": 2, "spins": "parallel", "J_meV": 0.5}, {"pair": "Mn–Mn", "distance_Å": 5.05, "neighbours": 4, "spins": "parallel", "J_meV": 0.6}, {"pair": "Mn–Mn", "distance_Å": 6.59, "neighbours": 4, "spins": "parallel", "J_meV": 0.03}, {"pair": "Ru–Ru", "distance_Å": 4.95, "neighbours": 2, "spins": "parallel", "J_meV": -0.6}, {"pair": "Ru–Ru", "distance_Å": 5.03, "neighbours": 2, "spins": "parallel", "J_meV": -0.5}, {"pair": "Ru–Ru", "distance_Å": 5.05, "neighbours": 4, "spins": "parallel", "J_meV": -0.6}, {"pair": "Ru–Ru", "distance_Å": 5.91, "neighbours": 2, "spins": "parallel", "J_meV": -0.6}, {"pair": "Ru–Ru", "distance_Å": 6.59, "neighbours": 4, "spins": "parallel", "J_meV": -0.04}]}, "structure": {"cell": {"a": 4.948, "b": 8.813, "c": 5.028, "beta": 107.29}, "sites": [["Li", "2a", 0, 0, 0], ["Li", "2a", 0, 0.3191, 0], ["Li", "2b", 0, 0.1532, 0.5], ["Mn", "2b", 0, 0.4895, 0.5], ["Ru", "2b", 0, 0.8162, 0.5], ["O", "4c", 0.2227, 0.6499, 0.7147], ["O", "4c", 0.2376, 0.3402, 0.7218], ["O", "4c", 0.2519, 0.4707, 0.279]], "relaxed_in": "r²SCAN+U (U = 1.7 eV on Mn)", "starting_structure": "a calculated one from the Open Quantum Materials Database"}, "ground_state": {"method": "r²SCAN+U", "program": "dft", "energy_above_hull_meV_per_atom": 35, "magnetic_order": "ferrimagnetic"}, "notes_on_the_results": {"notes": ["They are fitted to E = −Σ J e·e over pairs of unit vectors, so a positive J favours parallel spins. There are 16 couplings, out to 6.6 Å, which take in those of longer bonds. Of the couplings, 3 are too small to tell from none, and taken as none. The fit has no separate term for 2 bonds within that reach, the shortest at 5.93 Å, so their couplings are either missing or taken in by others. The fit misses the energies by 0.02 meV per spin, where those energies span 20 meV per spin.", "All of one atom's couplings add up to: Mn +23.6, Ru +14.1 meV. In such a sum each counts as positive where it favours this order. In the model, parallel spins lie 20 meV per spin above this order, with the structure held.", "Cooled in UppASD, the model ends in another collinear order, 0.18 meV per spin below this order. That gain is 1.9% of the cooled state's energy. In that state the Mn–Ru pairs at 5.79 Å that are opposed in this order have a mean cosine of +1.00, and the Ru–Ru pairs at 5.91 Å that are parallel in this order have a mean cosine of −1.00.", "In a classical Monte Carlo (UppASD) the cooled state orders at 31 K, against 75 K in mean field. Since that state isn't the collinear order that was calculated, neither of its temperatures is given as a value.", "The remaining notes are on the crystal's structure and ground state.", "The crystal has moments on Ru, which has no U, and in our tests on such compounds the gap in r²SCAN+U was typically a third of HSE06's.", "The ground state leaves out spin–orbit coupling, which is strong on Ru, and can change or remove the moments, and with them the order and any gap."]}, "run_times": {"this_property": ["r²SCAN+U single point, 17 runs (spin-polarised): from 25 s (22 atoms, 50 k-points) to 58 s (22 atoms, 48 k-points) on 4 vCPUs (Intel Xeon), summing to 11 min.", "r²SCAN+U single point, 8 runs (22 atoms, 48 k-points, spin-polarised): 6 to 22 s each on 16 vCPUs, summing to 99 s.", "UppASD, classical Heisenberg Monte Carlo temperature scan with the model's ground state (2 spins and 21 couplings per cell, supercells of some thousands of spins): 26 s on 16 vCPUs (Intel Xeon).", "Together these used 78 vCPU-minutes."]}}